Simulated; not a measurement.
{"material": "amorphous SiO₂/largely crystalline HfO₂ with an oxide layer of 50% Nb and 50% W", "family": "dipole layers between amorphous silica and largely crystalline hafnia", "design": {"dopant": "W", "codopant": "Nb", "share": 50}, "added_cations_1e14_per_cm2": {"Nb": 3.63, "W": 3.63}, "method": "Learned potentials made this structure. NEP89 quenched the two films, and PET-MAD relaxed them, and then, with every mass set to 25 u, melted the middle of the stack at 5000 K, held it at 3200 K for 4.5 ps, cooled it to 1400 K in 9 ps and then to 100 K, and relaxed it. r²SCAN at 500 eV (PAW, Γ point, dipole correction) then relaxed it for up to 12 steps, towards 0.12 eV/Å. Atoms tagged 0 stayed where the potentials put them, and those tagged 2 moved as one body. The undoped stacks' and crystalline oxides' values were calculated beforehand in the DFT code, with the same PAW files. A threshold shift is the vacuum step of a blank, which is the same stack with a layer of HfO₂, less this stack's.", "check_against_measurements": "This method missed its check: for six elements, differences between mean shifts were 0.32 V off, where 0.25 was allowed and predicting no change gives 0.44. That supports a large change's direction, and not its size. The other quantities are unchecked. No measured shift was compared for Nb. No measured shift was compared for W.", "limits": "There is no silicon channel, gate metal or fixed charge, and the layer was put at the interface by hand. The potentials have no explicit long-range electrostatics. PET-MAD's energies favour large dipoles more than r²SCAN's do, so it probably exaggerates differences between layers. The slab's free faces can set its gap. The melt's height is fixed by an assumed volume for each oxide, which the added thickness mostly repeats.", "note": "This is one small glass. Its step scatters from glass to glass by 0.6 to 1.2 V, depending on the layer, so only the mean of many is a prediction. A state's shares are as the DFT code divides it among the atoms, and another division would give other shares.", "zero_of_the_shifts": "The blank only adds HfO₂ to HfO₂, which should shift nothing, yet its vacuum step lies 0.26 ± 0.05 V from that of the stack with no layer, for an unknown cause. So the zero of these shifts is unsure by about that much, and those from the blank were mostly more negative than the measured ones. This layer's mean shift is negative from the blank and positive from the stack with no layer, so the calculation doesn't show which way it moves a threshold.", "threshold_shift_of_all_cells_V": {"mean": -0.251, "standard_error": 0.067, "cells": 125, "mean_from_the_stack_with_no_layer": 0.015}, "r2SCAN": {"vacuum_step_hafnia_less_silica_eV": -0.925, "slab_gap_eV": 2.981, "highest_filled_state_shares": {"Si": 0.0, "O": 0.94, "Hf": 0.06, "W": 0.0, "Nb": 0.0}, "lowest_empty_state_shares": {"Si": 0.01, "O": 0.35, "Hf": 0.01, "W": 0.28, "Nb": 0.34}, "threshold_shift_V": -0.316, "largest_force_left_eV_per_angstrom": 0.081, "dopants": {"Nb": {"effective_coordination_number": 4.31, "oxygen_bond_angstrom": 1.882, "share_of_its_oxygens_on_Si": 0.29, "share_of_its_oxygens_on_Hf": 0.41}, "W": {"effective_coordination_number": 4.8, "oxygen_bond_angstrom": 1.862, "share_of_its_oxygens_on_Si": 0.1, "share_of_its_oxygens_on_Hf": 0.71}}, "Si_O_Si_bridges": 44, "oxygens_on_one_Si": 8, "O_O_bonds": 0}, "structure_from_the_learned_potentials": {"cell_angstrom": [10.5, 10.5, 30.0], "elements": "Si Si O O O O Si Si O Si Si Si O O Si O O O O O Si Si Si O Si Si O O Si Si O Si O O O O O Si Si O O O O O O O O O O O Si O Si O O O Si O O O Si O O O O O O O O Si Si O O O O O Hf Hf Hf O O O Hf O O O O O Hf O Hf O Hf O O O O Hf O O Hf O Hf Hf Hf O O Hf Hf O Hf O O O O O Hf O O O O O Hf Hf Hf O Hf O Hf O O O O O O Hf O O O O O Hf O Hf W O W O Nb O O O O Nb O O O O O O O O W Nb O O W O O O Nb O O O", "tags": "111011101000100000101010100111110001000011100110010010100101111001100101112111111212122221212121122212221112112222121112212121122211112222221121111111111111111111111111111111", "positions_angstrom": [[1.662, 0.106, 12.352], [7.897, 1.258, 9.058], [2.415, 5.811, 9.478], [2.651, 1.291, 7.124], [4.144, 8.816, 13.214], [7.474, 9.14, 12.506], [4.249, 7.722, 12.006], [8.625, 1.405, 6.014], [8.18, 6.588, 12.163], [2.862, 2.906, 7.054], [1.826, 6.92, 8.407], [10.411, 3.842, 5.965], [3.225, 6.554, 12.336], [6.499, 3.457, 7.288], [7.624, 4.631, 7.332], [4.256, 3.054, 6.133], [7.015, 5.874, 6.508], [8.949, 10.359, 5.592], [5.761, 7.213, 11.937], [7.37, 8.236, 5.466], [9.626, 1.714, 11.62], [3.783, 0.12, 7.161], [3.546, 4.612, 9.702], [3.461, 9.398, 6.13], [7.247, 7.78, 11.657], [7.291, 8.768, 8.672], [8.755, 1.414, 7.658], [6.56, 5.119, 13.736], [7.805, 5.111, 12.697], [6.769, 4.092, 9.88], [8.363, 1.614, 12.668], [2.902, 4.991, 12.567], [2.096, 7.242, 5.261], [6.136, 8.044, 7.782], [7.091, 1.838, 5.528], [1.349, 4.93, 12.954], [9.135, 4.276, 6.877], [0.604, 6.722, 5.748], [6.324, 7.329, 6.319], [3.176, 3.6, 8.513], [5.772, 0.602, 13.242], [0.198, 0.608, 12.035], [6.9, 2.468, 9.551], [7.843, 4.937, 8.895], [9.776, 2.42, 5.382], [7.492, 8.05, 10.088], [1.627, 8.343, 9.168], [1.421, 3.504, 6.548], [3.222, 7.095, 7.584], [7.313, 4.245, 11.403], [3.409, 7.758, 6.106], [8.639, 8.682, 7.713], [5.286, 4.61, 14.572], [4.869, 7.239, 5.597], [3.958, 8.312, 10.543], [10.0, 7.893, 5.483], [8.78, 8.806, 6.065], [2.249, 10.163, 10.911], [7.026, 10.352, 8.92], [5.222, 4.688, 9.698], [0.109, 3.944, 13.294], [3.912, 4.481, 13.732], [0.051, 7.51, 12.9], [5.224, 0.85, 6.937], [3.758, 9.966, 8.622], [9.133, 4.618, 13.475], [3.213, 4.132, 11.219], [0.204, 5.249, 5.128], [0.657, 6.54, 7.366], [2.877, 9.222, 9.768], [5.748, 2.313, 6.416], [9.085, 1.294, 10.169], [0.534, 3.188, 14.649], [6.084, 2.387, 21.203], [7.847, 2.407, 24.867], [8.486, 0.66, 19.163], [7.386, 5.856, 19.516], [4.615, 4.275, 20.75], [4.666, 7.551, 20.819], [3.494, 9.192, 20.447], [8.496, 4.179, 19.205], [2.597, 5.912, 24.861], [10.072, 7.55, 20.767], [10.289, 2.41, 24.81], [10.38, 3.105, 11.885], [7.849, 5.906, 24.862], [2.59, 9.411, 24.864], [10.242, 7.663, 22.853], [8.994, 7.659, 24.44], [9.865, 9.389, 16.894], [6.407, 9.407, 23.339], [0.984, 2.369, 21.065], [8.994, 0.656, 24.442], [0.75, 5.857, 21.215], [7.52, 4.154, 23.05], [6.002, 9.343, 21.226], [3.627, 6.73, 17.864], [3.741, 0.658, 24.44], [4.993, 0.657, 22.855], [7.522, 0.655, 23.054], [0.78, 3.332, 16.65], [4.993, 7.656, 22.853], [3.741, 7.66, 24.437], [3.743, 4.159, 24.441], [9.919, 0.632, 20.764], [10.06, 6.646, 17.537], [7.152, 6.44, 17.357], [1.157, 5.912, 23.334], [7.296, 9.437, 19.603], [8.866, 2.405, 20.954], [6.407, 5.906, 23.338], [7.521, 7.658, 23.052], [4.993, 4.157, 22.857], [10.244, 0.658, 22.854], [0.912, 9.457, 21.198], [10.29, 5.911, 24.807], [1.57, 6.979, 17.362], [5.949, 0.593, 19.33], [3.585, 2.492, 20.932], [2.271, 7.662, 23.046], [2.272, 0.661, 23.048], [1.576, 5.131, 16.783], [6.406, 2.404, 23.34], [7.297, 2.511, 19.547], [1.154, 9.412, 23.334], [9.745, 2.138, 16.876], [4.63, 0.679, 20.758], [10.285, 9.412, 24.809], [1.158, 2.41, 23.336], [2.596, 2.411, 24.866], [5.226, 8.338, 16.212], [2.372, 9.11, 17.736], [8.838, 9.428, 21.002], [8.819, 5.903, 20.966], [5.032, 9.407, 24.807], [8.994, 4.155, 24.437], [5.038, 2.407, 24.814], [5.04, 5.911, 24.813], [7.842, 9.407, 24.872], [2.272, 4.16, 23.05], [6.167, 5.983, 21.2], [10.009, 4.192, 20.688], [10.244, 4.156, 22.851], [8.677, 0.565, 17.067], [2.168, 2.652, 19.422], [4.35, 0.469, 15.655], [0.089, 8.407, 14.324], [7.435, 9.305, 17.563], [4.173, 0.077, 13.864], [2.852, 1.092, 12.951], [7.156, 2.051, 17.501], [3.596, 5.976, 20.936], [1.047, 7.816, 19.314], [5.55, 1.841, 16.503], [9.442, 9.986, 14.173], [6.002, 4.252, 19.291], [2.919, 0.778, 19.522], [5.788, 7.57, 19.091], [0.555, 0.292, 19.09], [3.089, 4.144, 19.264], [2.061, 2.185, 17.627], [5.618, 3.128, 15.131], [1.915, 9.584, 19.367], [7.772, 0.145, 13.644], [5.058, 5.606, 15.842], [0.569, 3.624, 18.994], [5.277, 6.928, 17.146], [8.502, 7.696, 19.267], [9.012, 7.625, 15.142], [4.524, 2.491, 17.7], [8.752, 7.841, 17.033], [1.281, 7.654, 15.471], [7.342, 0.58, 15.424], [1.516, 9.596, 13.619]]}, "structure_after_r2SCAN": {"cell_angstrom": [10.5, 10.5, 30.0], "elements": "Si Si O O O O Si Si O Si Si Si O O Si O O O O O Si Si Si O Si Si O O Si Si O Si O O O O O Si Si O O O O O O O O O O O Si O Si O O O Si O O O Si O O O O O O O O Si Si O O O O O Hf Hf Hf O O O Hf O O O O O Hf O Hf O Hf O O O O Hf O O Hf O Hf Hf Hf O O Hf Hf O Hf O O O O O Hf O O O O O Hf Hf Hf O Hf O Hf O O O O O O Hf O O O O O Hf O Hf W O W O Nb O O O O Nb O O O O O O O O W Nb O O W O O O Nb O O O", "tags": "111011101000100000101010100111110001000011100110010010100101111001100101112111111212122221212121122212221112112222121112212121122211112222221121111111111111111111111111111111", "positions_angstrom": [[1.641, -0.006, 12.351], [7.901, 1.247, 9.053], [2.419, 5.811, 9.47], [2.651, 1.291, 7.124], [4.186, 8.753, 13.101], [7.359, 9.035, 12.449], [4.237, 7.615, 11.939], [8.625, 1.405, 6.014], [8.155, 6.514, 12.145], [2.862, 2.906, 7.054], [1.826, 6.92, 8.407], [10.411, 3.842, 5.965], [3.22, 6.463, 12.345], [6.499, 3.457, 7.288], [7.624, 4.631, 7.332], [4.256, 3.054, 6.133], [7.015, 5.874, 6.508], [8.949, 10.359, 5.592], [5.728, 7.053, 11.816], [7.37, 8.236, 5.466], [9.639, 1.634, 11.601], [3.783, 0.12, 7.161], [3.549, 4.611, 9.692], [3.461, 9.398, 6.13], [7.203, 7.67, 11.602], [7.291, 8.768, 8.672], [8.755, 1.414, 7.658], [6.586, 5.014, 13.747], [7.813, 5.032, 12.688], [6.769, 4.078, 9.872], [8.391, 1.524, 12.657], [2.906, 4.892, 12.548], [2.096, 7.242, 5.261], [6.136, 8.044, 7.782], [7.091, 1.838, 5.528], [1.37, 4.809, 12.975], [9.135, 4.276, 6.877], [0.604, 6.722, 5.748], [6.324, 7.329, 6.319], [3.176, 3.6, 8.513], [5.786, 0.603, 13.128], [0.186, 0.506, 12.006], [6.907, 2.458, 9.527], [7.843, 4.937, 8.895], [9.776, 2.42, 5.382], [7.506, 8.0, 10.056], [1.608, 8.354, 9.133], [1.421, 3.504, 6.548], [3.222, 7.095, 7.584], [7.31, 4.181, 11.392], [3.409, 7.758, 6.106], [8.639, 8.682, 7.713], [5.302, 4.415, 14.509], [4.869, 7.239, 5.597], [3.919, 8.207, 10.48], [10.0, 7.893, 5.483], [8.78, 8.806, 6.065], [2.284, 10.121, 10.913], [7.026, 10.352, 8.92], [5.226, 4.678, 9.691], [0.114, 3.827, 13.248], [3.953, 4.314, 13.637], [0.052, 7.318, 12.74], [5.224, 0.85, 6.937], [3.758, 9.966, 8.622], [9.155, 4.532, 13.428], [3.187, 4.077, 11.172], [0.204, 5.249, 5.128], [0.657, 6.54, 7.366], [2.878, 9.193, 9.749], [5.748, 2.313, 6.416], [9.093, 1.237, 10.148], [0.482, 2.995, 14.567], [6.002, 2.03, 21.061], [7.757, 2.068, 24.729], [8.442, 0.324, 19.039], [7.336, 5.53, 19.381], [4.542, 3.947, 20.621], [4.593, 7.213, 20.69], [3.417, 8.852, 20.301], [8.452, 3.857, 19.066], [2.507, 5.573, 24.723], [10.011, 7.217, 20.624], [10.198, 2.071, 24.672], [10.398, 3.026, 11.82], [7.759, 5.567, 24.724], [2.5, 9.072, 24.727], [10.152, 7.324, 22.715], [8.903, 7.32, 24.302], [9.851, 9.046, 16.788], [6.316, 9.068, 23.202], [0.916, 2.039, 20.926], [8.904, 0.317, 24.304], [0.675, 5.521, 21.06], [7.429, 3.814, 22.912], [5.923, 9.023, 21.085], [3.581, 6.488, 17.822], [3.65, 0.319, 24.302], [4.902, 0.318, 22.717], [7.432, 0.316, 22.916], [0.732, 3.058, 16.576], [4.903, 7.317, 22.715], [3.65, 7.321, 24.299], [3.653, 3.82, 24.304], [9.846, 0.3, 20.632], [10.02, 6.29, 17.346], [7.096, 6.15, 17.235], [1.067, 5.573, 23.196], [7.233, 9.093, 19.466], [8.796, 2.076, 20.831], [6.317, 5.567, 23.201], [7.43, 7.319, 22.914], [4.902, 3.818, 22.719], [10.154, 0.319, 22.716], [0.832, 9.123, 21.049], [10.199, 5.572, 24.669], [1.528, 6.672, 17.21], [5.897, 0.248, 19.171], [3.511, 2.157, 20.798], [2.18, 7.323, 22.908], [2.182, 0.322, 22.91], [1.622, 4.829, 16.684], [6.316, 2.065, 23.202], [7.246, 2.189, 19.431], [1.064, 9.072, 23.197], [9.754, 1.764, 16.705], [4.587, 0.34, 20.611], [10.194, 9.072, 24.671], [1.067, 2.071, 23.199], [2.505, 2.072, 24.728], [5.138, 8.084, 16.119], [2.302, 8.826, 17.586], [8.755, 9.094, 20.871], [8.744, 5.577, 20.834], [4.941, 9.068, 24.67], [8.904, 3.816, 24.299], [4.947, 2.068, 24.676], [4.949, 5.572, 24.675], [7.752, 9.068, 24.735], [2.181, 3.821, 22.912], [6.094, 5.669, 21.057], [9.946, 3.864, 20.552], [10.153, 3.817, 22.714], [8.663, 0.231, 16.955], [2.127, 2.313, 19.293], [4.371, 0.263, 15.56], [0.069, 8.167, 14.193], [7.409, 8.966, 17.416], [4.215, 0.01, 13.751], [2.783, 0.999, 12.99], [7.176, 1.768, 17.397], [3.526, 5.643, 20.829], [0.996, 7.495, 19.164], [5.563, 1.626, 16.409], [9.402, 9.769, 14.094], [5.959, 3.934, 19.185], [2.881, 0.45, 19.376], [5.774, 7.294, 18.98], [0.51, -0.005, 18.956], [3.012, 3.827, 19.141], [2.053, 1.902, 17.478], [5.642, 2.928, 15.038], [1.849, 9.26, 19.226], [7.775, 0.01, 13.568], [4.984, 5.36, 15.789], [0.506, 3.271, 18.847], [5.215, 6.686, 17.069], [8.493, 7.364, 19.113], [8.984, 7.373, 14.977], [4.544, 2.242, 17.625], [8.714, 7.514, 16.883], [1.245, 7.353, 15.313], [7.287, 0.319, 15.342], [1.459, 9.403, 13.535]]}, "run_times": ["melt and quench of 2 cells with the learned potential PET-MAD, 64 runs (174 atoms): 2,181 to 5,642 s each on 4 vCPUs (AMD EPYC, Intel Xeon).", "r²SCAN relaxation, 128 runs (174 atoms): 111 to 949 s each on 16 vCPUs (AMD EPYC, Intel Xeon).", "HSE06 single point, 4 runs (174 atoms): 442 to 530 s each on 16 vCPUs (AMD EPYC)."]}